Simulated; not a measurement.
{"formula": "Y3Ru", "space_group": "Pnma", "property": "phonon-limited electrical resistivity", "method": {"name": "Harmonic phonons and their coupling to the electrons by linear response in r²SCAN, without spin–orbit coupling, and then the Boltzmann equation, whose result our own script scales to the converged plasma energy", "program": "dft", "known_error": "In our tests it gave 0.35 to 1.6 times the measured resistivities of 37 compounds, and typically 0.85 times."}, "notes": ["The mesh of phonons stands for a supercell 12 Å wide. The electrons' smearing of 0.4 eV, with which the phonons were calculated, can hide a weak charge-density wave. For the sums over the Fermi surface, the phonons and their coupling were interpolated onto a much denser mesh.", "The resistivity that is given without an axis is the inverse of the conductivity's mean over directions, the mean free path is a mean too, and the plasma energy a root mean square.", "In our tests on 20 superconductors, λ in r²SCAN was typically 1.5 times the value inferred from experiment."], "caution": "Some of these results are doubtful; see the notes after them.", "structure": {"cell": {"a": 7.318, "b": 9.211, "c": 6.375}, "sites": [["Y", "4c", 0.0459, 0.25, 0.1329], ["Y", "8d", 0.1748, 0.0657, 0.6707], ["Ru", "4c", 0.386, 0.25, 0.9667]], "relaxed_in": "r²SCAN", "starting_structure": "a calculated one from the Materials Project"}, "values": {"resistivity_300K_microohm_cm": 130, "resistivity_by_axis_300K_microohm_cm": {"a": 150, "b": 120, "c": 130}, "resistivity_rise_300K_percent_per_K": 0.35, "resistivity_77K_microohm_cm": 27, "resistivity_of_8nm_wire_along_best_of_three_axes_300K_microohm_cm": 150, "current_weighted_mean_free_path_300K_nm": 2.9, "drude_lifetime_300K_fs": 11, "electronic_thermal_conductivity_by_wiedemann_franz_300K_W_per_m_K": 5.5, "plasma_energy_eV": 1.8, "plasma_energy_by_axis_eV": {"a": 1.7, "b": 2.0, "c": 1.9}, "root_mean_square_fermi_speed_1e6_m_per_s": 0.24, "states_of_both_spins_at_fermi_level_per_eV_per_atom": 0.61, "electron_phonon_coupling_lambda": 0.37, "transport_electron_phonon_coupling": 0.38, "phonon_energy_below_which_half_of_the_transport_coupling_lies_meV": 11, "phonon_energy_below_which_half_of_the_resistivity_at_77K_lies_meV": 9.7}, "ground_state": {"method": "r²SCAN", "program": "dft", "energy_above_hull_meV_per_atom": 0, "magnetic_order": "none"}, "notes_on_the_results": {"notes": ["The density of states is averaged over much less than 0.1 eV, and a mean over that range differs from it.", "In μΩ cm, the resistivity is 1207 times the transport coupling, λ_tr, over the square of the plasma energy in eV, times 0.98 for how fully 300 K excites the phonons, and times 1.00 for the rest: the current favours the states that scatter least, and the bands change within kT of the Fermi level. The rise with temperature and the value at 77 K are by Ziman's formula, which at 77 K lay 10 to 80% above the full Boltzmann equation in our tests.", "The mean free path is so short that a real crystal's resistivity would begin to saturate, below the value given. The wire is a square one along b, the best of three directions at right angles, whose walls scatter every electron diffusely. Wires in other directions may differ: in our two tests on cubic metals, they gave up to 7% more in NiAl, and about twice as much in ReO₃.", "The mean free path isn't scaled to the converged plasma energy, and its convergence with the mesh for the Fermi surface wasn't checked. With an eighth of the points on the mesh for the Fermi surface, the resistivity comes out within 1%, and the wire's differs by 1%. The full mesh's density of states is within 3% of the converged one. The phonons' own mesh wasn't refined. At q = (0, 0.5, 0), q = (0, 0.5, 0.5), q = (0.5, 0, 0), q = (0.5, 0, 0.5), q = (0.5, 0.5, 0) and q = (0.5, 0.5, 0.5) in the reciprocal axes of the cell that is given, where a distortion would double the primitive cell, the phonons are merely interpolated, so an instability there could be missed."]}, "run_times": {"this_property": ["r²SCAN single point (16 atoms, 24 k-points): 10 s on 4 vCPUs (AMD EPYC).", "r²SCAN single point (16 atoms, 200 k-points): 12 s on 16 vCPUs (AMD EPYC).", "r²SCAN relaxation (16 atoms, 96 k-points, 2 steps): 10 s on 16 vCPUs (AMD EPYC).", "r²SCAN DFPT electron–phonon coupling with its ground state, Boltzmann resistivity and Eliashberg equations (16 atoms, 108 k-points, 4-point q-mesh, 2,048-point fine k- and q-mesh): 4.1 h on 60 vCPUs (Intel Xeon).", "Together these used 245 vCPU-hours."]}}